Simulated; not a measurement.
{"formula": "Hf2Pd3Au3", "space_group": "R32", "property": "optical response and colour of a metal", "method": {"name": "r²SCAN", "program": "dft", "known_error": "In our tests on 21 metals, its reflectance near 633 nm missed the measured one by 4 percentage points in the median, but by 19 to 28 in copper, TiN and AuAl₂, and in an earlier test by 38 in VN."}, "notes": ["The spectrum is that of independent particles, without local fields or spin–orbit coupling. The free electrons' damping isn't calculated, but taken as 0.1 eV. The transitions between bands are smeared by 0.1 eV, and their lifetimes, which would smooth peaks and dips, are left out.", "A reflectance is a flat surface's at normal incidence, and the colour is that of its mirror reflection in daylight. They and ε are means over polarisations. The film is free-standing and has that mean ε, and the sunlight is AM1.5G. The sphere is far smaller than the wavelength, and a value for a range is a mean over photon energy.", "r²SCAN puts the filled d bands of Au too high, so any transitions from them begin too low, in a true metal by some tenths of an eV.", "The lowest plasmon is taken as the first energy at which ε₁ rises through zero with an ε₂ under 2, or under 5 if that zero is sharp. The strongest peak of energy loss can lie far higher."], "values": {"unscreened_plasma_energy_of_free_electrons_eV": 4.07, "polarisation_of_plasmon_and_onset": "none, as they are those of the mean ε", "lowest_plasmon_eV": 0.92, "interband_onset_eV": null, "width_of_clear_window_above_plasmon_eV": 0.0, "reflectance_percent": {"450 nm": 50, "550 nm": 54, "633 nm": 55, "650 nm": 54}, "permittivity_at_633_nm": {"ε1": 17, "ε2": 29}, "interband_ε2": {"0.5 eV": 18, "0.75 eV": 4.8, "1 eV": 3.0, "1.25 eV": 5.9, "1.5 eV": 11, "2 eV": 29, "3 eV": 15, "5 eV": 12}, "colour_CIELAB": {"L*": 78, "a*": 0, "b*": 4, "C*": 4}, "sunlight_absorbed_by_an_opaque_piece_percent": 50, "daylight_through_a_10_nm_film_percent": 17, "width_of_hyperbolic_range_eV": 0.0, "absorption_of_a_small_sphere_in_water_um2_per_um3": {"400 to 700 nm": 11, "700 to 1350 nm": 3.2}, "mean_interband_ε2_from_800_to_2500_nm": 7.0}, "structure": {"cell": {"a": 7.319, "c": 8.9}, "sites": [["Hf", "6c", 0, 0, 0.2467], ["Pd", "9d", 0.2504, 0, 0], ["Au", "9e", 0.7473, 0, 0.5]], "relaxed_in": "r²SCAN", "starting_structure": "a calculated one from the Alexandria database"}, "ground_state": {"method": "r²SCAN", "program": "dft", "energy_above_hull_meV_per_atom": 50, "magnetic_order": "none"}, "notes_on_the_results": {"notes": ["The free electrons' plasma energy is 4.07 eV (4.0 across c and 4.1 along c). With the transitions between bands, the lowest plasmon lies at 0.92 eV, where the mean ε₁ rises through zero and ε₂, with the free electrons' part, is 4.7. With such a loss a zero counts only if its width is under a fifth of its energy, and this one's width is 0.13 eV, which depends on the assumed damping. By axis, the lowest plasmons are: 0.92 eV across c and none under 8 eV (a zero at 0.91 eV is too damped) along c.", "Up to 8 eV, the mean ε₂ of the transitions between bands has a local peak of 29 at 2.0 eV. It is already over 1 at 0.3 eV, the lowest energy that is looked at, so no onset is given. It is over 1 at the plasmon, so no clear window, in which it would stay under 1, opens there.", "Between 0.5 and 5 eV, a small sphere of it in water absorbs with its most prominent peak at 0.88 eV, where its cross-section for each volume is 19 μm² per μm³ and ε is −3.0 + 4.2i for the polarisation that absorbs most. By 5 eV that cross-section has risen further, to 43. The sphere's plasmon needs ε₁ near −3.5 and a small ε₂.", "From 4.20 eV to 4.33 eV, ε₁ is negative for one polarisation and positive for another. But to count as hyperbolic it has to be larger in size than ε₂ in both, and no such range is 0.05 eV wide. Within that stretch it comes nearest at 4.29 eV, where ε is 0.30 + 15i across c and −0.24 + 14i along c."]}, "run_times": {"this_property": ["r²SCAN single point with independent-particle optics (8 atoms, 500 k-points, 149 bands, k·p interpolation between the k-points): 3.6 min on 4 vCPUs (Intel Xeon)."]}}